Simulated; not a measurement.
{"guest": "Ir", "face": "Rh(211)", "about": "Ir in place of Rh, from the face inwards. That bears on whether it gathers at the face of a growing film of Rh, or is buried in it. The face was cut from the crystal with a = 3.81 Å. It has (111) terraces three atoms wide, between (100) steps. In r²SCAN+rVV10 a thinner clean slab has a lower magnetic state, which isn't used.", "method": "Plane-wave PAW DFT in VASP 6.6.1, with its usual datasets at 450 eV. rev-vdW-DF2 made the structures, from the proposals of the learned potential PET-MAD. RPBE, BEEF-vdW and r²SCAN+rVV10 are single points on those, with all lengths scaled to each one's own lattice. The face is an ideal one, in a small cell with no other defect, and energies are electronic unless they say otherwise. The slab is Rh56, 10.0 Å thick with its lowest 16 atoms held, in a cell of 0.71 nm² by 23.6 Å. Its k-mesh is 3×3 for structures and 4×4 shifted for energies, which are extrapolated from a Gaussian smearing of 0.2 eV, and have a dipole correction. The slab's runs have no spin, and each state was tested for a magnet from one start in rev-vdW-DF2. Against rev-vdW-DF2's, lengths are +1.2% in RPBE, +1.2% in BEEF-vdW, -0.3% in r²SCAN+rVV10. The guest is counted from solid Ir, and the atom that it replaces from solid Rh.", "search": "One Rh atom was replaced in each of 4 of its planes. At each site, PET-MAD relaxed 32 starts up to 1.5 Å off the site, and DFT the lowest one or two that stayed within 2.4 Å of it and left the other atoms on theirs. Any structure in which whole planes of the film had slid was set aside, even if lower, since these values are for the unfaulted film. The guest may be lower between the atoms, on top of the face, or where a neighbour has filled the site, none of which is sought here, and nor is any barrier.", "known_errors": ["Our check against measurements, mostly quoted ones, had only lone atoms in pure metals, with no halogen and only two on a lattice site. It added the interstitials' zero-point energies. For the deepest H's energy against the enthalpy of solution in the bulk, in 14 cases (H), rev-vdW-DF2 was off by a mean 0.11 eV (24% of their mean size), and by 21% in the changes between them, which met our mark. The first figure is 42% in RPBE, 52% in BEEF-vdW and 23% in r²SCAN+rVV10. For the face's state against the deepest, beside the enthalpy of segregation, in 15 cases (C, S, Si and H), rev-vdW-DF2 was off by a mean 0.29 eV (23% of their mean size), and by 56% in the changes between them, which missed our mark. The first figure is 25% in RPBE, 25% in BEEF-vdW and 30% in r²SCAN+rVV10. Those on a lattice site were off by 0.70 eV (50%) and 0.75 eV (79%), against measurements that we had marked beforehand as weak.", "In random samples, the differences between a case's states and tops moved by a mean 0.01 eV (1% of their mean size) and at most 0.10 eV, in 174 cases, with two more k-points each way in rev-vdW-DF2. Lone atoms' formation energies then moved by a mean 0.01 eV (1% of their mean size) and at most 0.14 eV, in 171 cases. The Bader charges' grid wasn't tested.", "Our DFT code, a second code with its own datasets, differed on the energies between states and tops by a mean 0.02 eV (1% of their mean size) and at most 0.14 eV, in 122 cases, and in r²SCAN+rVV10 by a mean 0.02 eV (1% of their mean size) and at most 0.15 eV, in 122 cases. It didn't repeat the formation energies.", "On lattice sites, a larger slab moved those differences in rev-vdW-DF2 by a mean 0.11 eV (13% of their mean size) and at most 0.53 eV, in 18 cases, and the formation energies by a mean 0.09 eV (5% of their mean size) and at most 0.59 eV, in 20 cases.", "Between the atoms, a larger slab moved those differences in rev-vdW-DF2 by a mean 0.08 eV (4% of their mean size) and at most 0.37 eV, in 9 cases, and the formation energies by a mean 0.05 eV (4% of their mean size) and at most 0.20 eV, in 9 cases.", "With three times the starts, on the same potential, 1 of 119 states and 1 of 15 tops were new or over 0.05 eV lower."], "sites": [{"site_under_the_outermost_atoms_Å": 0.0, "the_guest_lies": "in the site", "formation_energy_eV": {"rev-vdW-DF2": 0.27, "RPBE": 0.26, "BEEF-vdW": 0.3, "r²SCAN+rVV10": 0.25, "range": "0.05 eV, 19% of their mean size", "signs": "agree"}, "energy_over_that_at_4.5_Å_eV": {"rev-vdW-DF2": 0.35, "RPBE": 0.34, "BEEF-vdW": 0.36, "r²SCAN+rVV10": 0.33, "range": "0.03 eV, 9% of their mean size", "signs": "agree"}, "in_rev-vdW-DF2": {"move_off_the_site_Å": 0.03, "height_over_the_clean_face's_outermost_atoms_Å": -0.03, "nearest_neighbours_Å": {"Rh": [2.59, 2.59, 2.61, 2.61, 2.62, 2.66, 2.66]}, "bader_charge_e": -0.17, "largest_move_of_a_film_atom_Å": 0.04, "it_and_its_neighbours_Å": "Ir 0.00 0.00 -0.03; Rh -0.80 -1.09 -2.24; Rh 0.91 1.00 -2.24; Rh -2.50 0.31 -0.71; Rh -0.81 2.39 -0.71; Rh 1.75 -1.43 -1.35; Rh -1.66 -2.07 0.02; Rh 1.70 2.04 0.02"}}, {"site_under_the_outermost_atoms_Å": 0.7, "the_guest_lies": "in the site", "formation_energy_eV": {"rev-vdW-DF2": 0.02, "RPBE": 0.01, "BEEF-vdW": 0.06, "r²SCAN+rVV10": -0.01, "range": "0.07 eV, of values near zero", "signs": "too near zero to tell"}, "energy_over_that_at_4.5_Å_eV": {"rev-vdW-DF2": 0.1, "RPBE": 0.09, "BEEF-vdW": 0.11, "r²SCAN+rVV10": 0.07, "range": "0.04 eV, of values near zero", "signs": "agree"}, "in_rev-vdW-DF2": {"move_off_the_site_Å": 0.03, "height_over_the_clean_face's_outermost_atoms_Å": -0.75, "nearest_neighbours_Å": {"Rh": [2.63, 2.63, 2.63, 2.63, 2.65, 2.65, 2.66, 2.68, 2.68]}, "bader_charge_e": -0.13, "largest_move_of_a_film_atom_Å": 0.02, "it_and_its_neighbours_Å": "Ir 0.00 0.00 -0.75; Rh 0.79 -2.39 0.01; Rh 2.50 -0.30 0.01; Rh -0.88 -1.03 -3.01; Rh 0.83 1.07 -3.01; Rh -2.55 0.35 -1.37; Rh -0.85 2.43 -1.37; Rh 1.71 -1.39 -2.23; Rh -1.71 -2.07 -0.71; Rh 1.68 2.09 -0.71"}}, {"site_under_the_outermost_atoms_Å": 2.2, "the_guest_lies": "in the site", "formation_energy_eV": {"rev-vdW-DF2": -0.07, "RPBE": -0.07, "BEEF-vdW": -0.05, "r²SCAN+rVV10": -0.07, "range": "0.02 eV, of values near zero", "signs": "agree"}, "energy_over_that_at_4.5_Å_eV": {"rev-vdW-DF2": 0.01, "RPBE": 0.0, "BEEF-vdW": 0.01, "r²SCAN+rVV10": 0.01, "range": "0.01 eV, of values near zero", "signs": "too near zero to tell"}, "in_rev-vdW-DF2": {"move_off_the_site_Å": 0.02, "height_over_the_clean_face's_outermost_atoms_Å": -2.22, "nearest_neighbours_Å": {"Rh": [2.6, 2.6, 2.66, 2.68, 2.69, 2.69, 2.69, 2.69, 2.7, 2.7, 2.72, 2.72]}, "bader_charge_e": -0.07, "largest_move_of_a_film_atom_Å": 0.01, "it_and_its_neighbours_Å": "Ir 0.00 0.00 -2.22; Rh -0.90 -1.00 0.01; Rh 0.80 1.09 0.01; Rh 1.69 -1.38 -3.75; Rh -1.72 1.40 -0.71; Rh -1.70 -2.08 -2.23; Rh 1.70 2.08 -2.23; Rh -0.86 -1.03 -4.54; Rh 0.84 1.05 -4.54; Rh 0.85 -2.43 -1.39; Rh 2.55 -0.35 -1.39; Rh -2.57 0.37 -3.00; Rh -0.87 2.45 -3.00"}}, {"site_under_the_outermost_atoms_Å": 4.5, "the_guest_lies": "in the site", "formation_energy_eV": {"rev-vdW-DF2": -0.08, "RPBE": -0.07, "BEEF-vdW": -0.06, "r²SCAN+rVV10": -0.08, "range": "0.02 eV, of values near zero", "signs": "agree"}, "in_rev-vdW-DF2": {"move_off_the_site_Å": 0.0, "height_over_the_clean_face's_outermost_atoms_Å": -4.54, "nearest_neighbours_Å": {"Rh": [2.68, 2.68, 2.68, 2.68, 2.68, 2.69, 2.69, 2.69, 2.69, 2.69, 2.69, 2.7]}, "bader_charge_e": -0.12, "largest_move_of_a_film_atom_Å": 0.01, "it_and_its_neighbours_Å": "Ir 0.00 0.00 -4.54; Rh 0.86 1.03 -2.23; Rh -0.84 -1.05 -2.23; Rh -0.85 2.43 -5.31; Rh -2.55 0.34 -5.31; Rh 1.71 -1.39 -6.07; Rh 0.86 1.03 -6.87; Rh -0.84 -1.05 -6.87; Rh 1.70 2.08 -4.54; Rh -1.70 -2.08 -4.54; Rh 2.55 -0.35 -3.75; Rh 0.85 -2.43 -3.75; Rh -1.71 1.40 -3.00"}}], "run_times": ["rev-vdW-DF2 single points on a crystal at several volumes in VASP, 2 runs (1 atoms): 359 to 361 s each on 16 vCPUs (AMD EPYC).", "RPBE single points on a crystal at several volumes in VASP, 2 runs (1 atoms): 28 to 35 s each on 16 vCPUs (AMD EPYC, Intel Xeon).", "BEEF-vdW single points on a crystal at several volumes in VASP, 2 runs (1 atoms): 226 to 242 s each on 16 vCPUs (Intel Xeon).", "r²SCAN+rVV10 single points on a crystal at several volumes in VASP, 2 runs (1 atoms): 80 to 82 s each on 16 vCPUs (AMD EPYC).", "a search with the learned potential PET-MAD, 5 runs (56 atoms): 36 to 77 s each on 16 vCPUs (AMD EPYC, Intel Xeon).", "rev-vdW-DF2 relaxation of a slab in VASP, with the learned potential PET-MAD choosing the steps, 6 runs (56 atoms): 1,282 to 2,139 s each on 16 vCPUs (AMD EPYC).", "rev-vdW-DF2 single point on a slab in VASP, with Bader's charges by critic2, 5 runs (56 atoms): 813 to 1,493 s each on 16 vCPUs (AMD EPYC, Intel Xeon).", "RPBE, BEEF-vdW and r²SCAN+rVV10 single points on a slab in VASP, 5 runs (56 atoms): 3,254 to 6,896 s each on 16 vCPUs (AMD EPYC, Intel Xeon).", "rev-vdW-DF2 test for spin in VASP, 5 runs (56 atoms): 4,342 to 11,836 s each on 16 vCPUs (AMD EPYC, Intel Xeon)."]}